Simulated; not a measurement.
{"material": "amorphous BGaO₃ on GaN", "family": "amorphous insulators on GaN and silicon carbide", "design": {"channel": "GaN", "host": "B", "guest": "Ga", "share": 0.5, "nitrogen": 0}, "what": "band alignment of amorphous BGaO₃ on GaN(0001)", "method": "The line-up is the mean of 10 stacks in r²SCAN, and the insulator's edges are the median of 6 vibrating cells in dielectric-dependent PBE0. All were quenched with the learned potential PET-MAD. The channel's edges are HSE06's, with spin–orbit coupling. The code is our DFT code, but for the channel's lattice and spin–orbit shift and the permittivity, which are VASP's. The interfaces are abrupt, with no interlayer. A stack has a gap if r²SCAN gives it over 0.3 eV at its one k-point. The others are averaged in, and the barriers are unsound if they are the majority. The optical permittivity is from r²SCAN in VASP.", "check_against_measurements": {"summary": "Barriers for holes were compared with 18 photoemission values from three groups, mostly of simple oxides on GaN. A change of insulator within one group's values was 0.63 eV off, against 1.03 eV for predicting no change, but among the metal oxides alone it was hardly better than predicting no change. Barriers for electrons failed the same check (1.6 eV off, no better than no change), and oxynitrides, the interface's own dipole and the other properties are unchecked.", "properties": {"barrier for holes": {"bar": "missed, with an error in a change of 0.63 eV, where 0.5 was allowed and predicting no change gives 1.03", "least_change_taken_as_resolved": "0.65 eV"}}, "failed": {"barrier for electrons": "an error in a change of 1.63 eV, against a bar of 0.50 and 1.60 for predicting no change"}}, "known_limit": "Against 12 measured cases on GaN and SiC, ten of this method's conduction edges were within about 0.8 eV, as often high as low. MgO's was about 3 eV too low, and that of an oxide of Al and Ti 1.5 eV too high. So a change in the barrier for electrons between insulators was no better than predicting none.", "caveats": ["By our own rule, a cell is partly crystallised if its cations' strongest Bragg peak is over half a perfect crystal's. Glassy ones have 0.15 to 0.4 of it, and some lie between.", "The hybrid's gaps of these glasses can miss those of real films by about 2 eV either way. Silica's is 9.9 eV against a measured 8.9 (Afanas'ev and Stesmans, 2000), and MgO's barriers on GaN are 2.3 eV for holes and 0.1 for electrons, against a measured 1.2 and 2.8 (Supardan and colleagues, 2019)."], "against_photoemission": "This very pair wasn't compared. In the check's Ga₂O₃ on GaN, the insulator's conduction edge over the channel's valence edge is 0.38 eV below one group's measured value, and the barrier for holes is within 0.1 eV of one group's measured value. This design may miss by another amount.", "percent_of_stacks_with_a_gap": 100.0, "channel_gap_ev": 3.154, "values": {"electron_barrier_ev": 2.192, "hole_barrier_ev": 1.594, "insulator_gap_ev": 6.94, "density_g_cm3": 3.214, "optical_permittivity": 2.54}, "standard_errors_of_sampling": {"electron_barrier_ev": 0.203, "hole_barrier_ev": 0.188, "insulator_gap_ev": 0.172, "density_g_cm3": 0.044, "optical_permittivity": 0.034}, "partly_crystallised_but_counted_with_the_rest": {"stacks": "0 of 10", "cells_of_the_glass": "0 of 6"}, "definitions": "The barrier for holes is the channel's valence edge less the insulator's, and that for electrons is the insulator's conduction edge less the channel's. By our own rule, the glass's valence edge passes over one filled level for every 20 anions, which in oxides usually puts it 0.2 to 0.7 eV under the highest, and with nitrogen can put it further. Its conduction edge passes over up to as many empty levels that are spread over fewer than ten atoms.", "run_times": ["r²SCAN and HSE06 on the channel's crystal in our DFT code (4 atoms): 11 s on 16 vCPUs (Intel Xeon).", "melt, quench and vibrations of the glass with PET-MAD, 6 runs (125 atoms): 2,624 to 2,868 s each on 4 vCPUs (AMD EPYC).", "r²SCAN relaxation of the glass in our DFT code, 6 runs (125 atoms): 252 to 735 s each on 16 vCPUs (AMD EPYC).", "levels of the glass in our DFT code, once with HSE06 and twice with dielectric-dependent PBE0, 6 runs (125 atoms): 274 to 539 s each on 16 vCPUs (AMD EPYC, Intel Xeon).", "melt and quench of the insulator on the channel with PET-MAD, 10 runs (312 atoms): 1,412 to 2,368 s each on 16 vCPUs (AMD EPYC).", "r²SCAN relaxation of the stack in our DFT code, 10 runs (402 atoms): 424 to 1,030 s each on 16 vCPUs (Intel Xeon)."]}